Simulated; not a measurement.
{"formula": "Sc2RhAl", "space_group": "P4/mmm", "property": "Bader charges", "method": {"name": "r²SCAN, with Bader's analysis of the density", "program": "our DFT code", "known_error": "In our tests on over 100 crystals, our DFT code's and VASP's mean charges of an element differed by 0.01 e in the median, and by about 0.3 e at most, in perchlorates, where our DFT code's match a calculation with all the electrons."}, "notes": ["A Bader charge is not an oxidation state: in a salt it's usually smaller, and in an alloy it also counts how the atoms share the space.", "Our own script averages the atoms' charges, and gives any maximum of the density on a bond between two like atoms of a non-metal or metalloid to those atoms.", "Electrons between the atoms, as in an electride, count as an atom's unless the density has a maximum there."], "caution": "The crystal's structure or ground state is in some doubt; see the notes after the results.", "values": {"mean_charges_e": {"Sc": 1.47, "Rh": -1.97, "Al": -0.98}, "mean_basin_volumes_Å3": {"Sc": 11.2, "Rh": 26.8, "Al": 22.3}}, "structure": {"cell": {"a": 4.598, "c": 3.378}, "sites": [["Sc", "2e", 0, 0.5, 0.5], ["Rh", "1a", 0, 0, 0], ["Al", "1c", 0.5, 0.5, 0]], "relaxed_in": "r²SCAN", "starting_structure": "a calculated one from the Alexandria database"}, "ground_state": {"method": "r²SCAN", "program": "our DFT code", "energy_above_hull_meV_per_atom": 65, "magnetic_order": "none"}, "notes_on_the_results": {"notes": ["The remaining notes are on the crystal's structure and ground state.", "Another structure of this formula, one from Alexandria in space group P4/mmm too but with its atoms arranged differently, lies 35 meV per atom below the crystal."]}, "run_times": {"this_property": ["Our DFT code, r²SCAN single point with Bader charges (4 atoms, 2,800 k-points): 29 s on 4 vCPUs (Intel Xeon)."]}}